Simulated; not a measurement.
{"formula": "TiRuSi", "space_group": "Pnma", "property": "shifts of the vibrations at Γ with pressure", "method": {"name": "harmonic modes at Γ, from force constants by perturbation theory in r²SCAN, in cells with 2% less and more volume, with the shape and atoms relaxed", "program": "The DFT code, with our own scripts for the modes and their slopes", "known_error": "In our only test on a metal, Sb, the slope was nearly twice the measured one, while in 14 insulators without moments, half of 62 measured slopes, all under 10 cm⁻¹ per GPa, were met within 0.4."}, "notes": ["A Grüneisen parameter is −d ln ν/d ln V, and a slope is that times the frequency over the bulk modulus, both at zero pressure and 0 K.", "In our tests, two codes' Grüneisen parameters differed by up to 0.15 for lines above 170 cm⁻¹, and mostly by up to 0.4 for those from 90 to 150, and none under 90 was compared. For a line near 90 cm⁻¹ that pressure softens fast, they were −5.9 and −4.4.", "In our tests on 20 non-magnetic metals in r²SCAN, 1.5 times the k-points along each axis changed the highest line's Grüneisen parameter by 3% or less in 18, and by 10 and 14% in the other two.", "The k-points can move a metal's low modes far: in our tests a denser mesh raised one by half in one metal, and made a large imaginary one real in another.", "The remaining notes are on the crystal's structure and ground state.", "The crystal lies 55 meV per atom above another structure of this formula, a measured one (COD 1523929) in space group Ima2.", "A real form can lie above another if it is made at high pressure or temperature. DFT can also misrank two forms, as r²SCAN puts rutile above anatase, and hcp Co above bcc."], "caution": "Some of these results are doubtful; see the notes after them.", "values": {"highest_mode_slope_cm-1_per_GPa": 3.4, "highest_mode_gruneisen_parameter": 1.52, "least_gruneisen_parameter_of_modes_from_50_cm-1": -1.4, "modes": [{"frequency_cm-1": 98, "symmetry": "Ag", "allowed_in": "Raman", "gruneisen_parameter": 0.7, "slope_cm-1_per_GPa": 0.3, "kinetic_energy_and_motion": "Ru 47%, Ti 31%, Si 22%"}, {"frequency_cm-1": 107, "symmetry": "B3u", "allowed_in": "infrared", "gruneisen_parameter": -1.4, "slope_cm-1_per_GPa": -0.8, "kinetic_energy_and_motion": "Ti 61%, Ru 31%"}, {"frequency_cm-1": 124, "symmetry": "B1u", "allowed_in": "infrared", "gruneisen_parameter": 0.8, "slope_cm-1_per_GPa": 0.5, "kinetic_energy_and_motion": "Ru 70%"}, {"frequency_cm-1": 142, "symmetry": "B1g", "allowed_in": "Raman", "gruneisen_parameter": 0.5, "slope_cm-1_per_GPa": 0.4, "kinetic_energy_and_motion": "Ti 43%, Ru 39%, Si 17%"}, {"frequency_cm-1": 142, "symmetry": "Au", "allowed_in": "neither Raman nor infrared", "gruneisen_parameter": 1.1, "slope_cm-1_per_GPa": 0.8, "kinetic_energy_and_motion": "Ru 90%"}, {"frequency_cm-1": 165, "symmetry": "B3g", "allowed_in": "Raman", "gruneisen_parameter": 0.9, "slope_cm-1_per_GPa": 0.8, "kinetic_energy_and_motion": "Ru 73%, Ti 16%"}, {"frequency_cm-1": 165, "symmetry": "Ag", "allowed_in": "Raman", "gruneisen_parameter": 1.8, "slope_cm-1_per_GPa": 1.5, "kinetic_energy_and_motion": "Ti 97%"}, {"frequency_cm-1": 177, "symmetry": "B2g", "allowed_in": "Raman", "gruneisen_parameter": 1.89, "slope_cm-1_per_GPa": 1.7, "kinetic_energy_and_motion": "Ru 93%"}, {"frequency_cm-1": 192, "symmetry": "B2g", "allowed_in": "Raman", "gruneisen_parameter": 1.81, "slope_cm-1_per_GPa": 1.8, "kinetic_energy_and_motion": "Ti 66%, Si 17%, Ru 17%"}, {"frequency_cm-1": 195, "symmetry": "Ag", "allowed_in": "Raman", "gruneisen_parameter": 1.28, "slope_cm-1_per_GPa": 1.3, "kinetic_energy_and_motion": "Ru 76%"}, {"frequency_cm-1": 198, "symmetry": "B1u", "allowed_in": "infrared", "gruneisen_parameter": 1.78, "slope_cm-1_per_GPa": 1.8, "kinetic_energy_and_motion": "Ti 54%, Ru 43%"}, {"frequency_cm-1": 201, "symmetry": "B2u", "allowed_in": "infrared", "gruneisen_parameter": 1.97, "slope_cm-1_per_GPa": 2.0, "kinetic_energy_and_motion": "Ti 65%, Ru 34%"}, {"frequency_cm-1": 201, "symmetry": "Au", "allowed_in": "neither Raman nor infrared", "gruneisen_parameter": 1.96, "slope_cm-1_per_GPa": 2.0, "kinetic_energy_and_motion": "Ti 100%"}, {"frequency_cm-1": 205, "symmetry": "Ag", "allowed_in": "Raman", "gruneisen_parameter": 1.29, "slope_cm-1_per_GPa": 1.4, "kinetic_energy_and_motion": "Ru 56%, Ti 42%"}, {"frequency_cm-1": 210, "symmetry": "B3u", "allowed_in": "infrared", "gruneisen_parameter": 2.29, "slope_cm-1_per_GPa": 2.4, "kinetic_energy_and_motion": "Ti 83%"}, {"frequency_cm-1": 226, "symmetry": "B3g", "allowed_in": "Raman", "gruneisen_parameter": 1.58, "slope_cm-1_per_GPa": 1.8, "kinetic_energy_and_motion": "Ti 84%"}, {"frequency_cm-1": 231, "symmetry": "B3u", "allowed_in": "infrared", "gruneisen_parameter": 1.38, "slope_cm-1_per_GPa": 1.6, "kinetic_energy_and_motion": "Ru 92%"}, {"frequency_cm-1": 241, "symmetry": "B1g", "allowed_in": "Raman", "gruneisen_parameter": 1.18, "slope_cm-1_per_GPa": 1.4, "kinetic_energy_and_motion": "Ru 54%, Ti 46%"}, {"frequency_cm-1": 241, "symmetry": "B2g", "allowed_in": "Raman", "gruneisen_parameter": 0.95, "slope_cm-1_per_GPa": 1.2, "kinetic_energy_and_motion": "Ru 74%, Ti 22%"}, {"frequency_cm-1": 262, "symmetry": "B2g", "allowed_in": "Raman", "gruneisen_parameter": 1.76, "slope_cm-1_per_GPa": 2.4, "kinetic_energy_and_motion": "Ti 96%"}, {"frequency_cm-1": 270, "symmetry": "B1u", "allowed_in": "infrared", "gruneisen_parameter": 1.73, "slope_cm-1_per_GPa": 2.4, "kinetic_energy_and_motion": "Ti 87%"}, {"frequency_cm-1": 326, "symmetry": "B1u", "allowed_in": "infrared", "gruneisen_parameter": 1.8, "slope_cm-1_per_GPa": 3.0, "kinetic_energy_and_motion": "Si 81%; stretches Ru–Si"}, {"frequency_cm-1": 331, "symmetry": "Ag", "allowed_in": "Raman", "gruneisen_parameter": 2.14, "slope_cm-1_per_GPa": 3.6, "kinetic_energy_and_motion": "Si 75%, Ti 19%; stretches Ru–Si"}, {"frequency_cm-1": 333, "symmetry": "B3u", "allowed_in": "infrared", "gruneisen_parameter": 1.83, "slope_cm-1_per_GPa": 3.1, "kinetic_energy_and_motion": "Si 78%, Ti 21%"}, {"frequency_cm-1": 344, "symmetry": "B2g", "allowed_in": "Raman", "gruneisen_parameter": 1.59, "slope_cm-1_per_GPa": 2.8, "kinetic_energy_and_motion": "Si 85%; stretches Ru–Si"}, {"frequency_cm-1": 391, "symmetry": "B3u", "allowed_in": "infrared", "gruneisen_parameter": 1.44, "slope_cm-1_per_GPa": 2.9, "kinetic_energy_and_motion": "Si 92%; stretches Ru–Si"}, {"frequency_cm-1": 395, "symmetry": "B1u", "allowed_in": "infrared", "gruneisen_parameter": 1.36, "slope_cm-1_per_GPa": 2.7, "kinetic_energy_and_motion": "Si 83%; stretches Ru–Si"}, {"frequency_cm-1": 404, "symmetry": "Ag", "allowed_in": "Raman", "gruneisen_parameter": 1.39, "slope_cm-1_per_GPa": 2.9, "kinetic_energy_and_motion": "Si 85%; stretches Ru–Si"}, {"frequency_cm-1": 410, "symmetry": "Au", "allowed_in": "neither Raman nor infrared", "gruneisen_parameter": 1.45, "slope_cm-1_per_GPa": 3.0, "kinetic_energy_and_motion": "Si 90%; stretches Ru–Si"}, {"frequency_cm-1": 421, "symmetry": "B2g", "allowed_in": "Raman", "gruneisen_parameter": 1.29, "slope_cm-1_per_GPa": 2.8, "kinetic_energy_and_motion": "Si 91%; stretches Ru–Si"}, {"frequency_cm-1": 424, "symmetry": "B3g", "allowed_in": "Raman", "gruneisen_parameter": 1.46, "slope_cm-1_per_GPa": 3.1, "kinetic_energy_and_motion": "Si 88%; stretches Ru–Si"}, {"frequency_cm-1": 426, "symmetry": "B2u", "allowed_in": "infrared", "gruneisen_parameter": 1.51, "slope_cm-1_per_GPa": 3.3, "kinetic_energy_and_motion": "Si 84%; stretches Ru–Si"}, {"frequency_cm-1": 438, "symmetry": "B1g", "allowed_in": "Raman", "gruneisen_parameter": 1.52, "slope_cm-1_per_GPa": 3.4, "kinetic_energy_and_motion": "Si 82%; stretches Ru–Si"}], "bulk_modulus_GPa": 196, "percent_change_of_axes_for_1_percent_of_volume": {"a": 0.5, "b": 0.4, "c": 0.1}}, "structure": {"cell": {"a": 6.122, "b": 3.973, "c": 7.114}, "sites": [["Ti", "4c", 0.0086, 0.25, 0.1922], ["Ru", "4c", 0.163, 0.25, 0.5559], ["Si", "4c", 0.2775, 0.25, 0.8796]], "relaxed_in": "r²SCAN", "starting_structure": "a calculated one from the Materials Project"}, "ground_state": {"method": "r²SCAN", "program": "dft", "energy_above_hull_meV_per_atom": 55, "magnetic_order": "none"}, "notes_on_the_results": {"notes": ["If it's really a metal, free electrons largely hide the infrared lines.", "A separate calculation of its harmonic spectrum, by frozen waves, found no imaginary mode at its own wavevectors."]}, "run_times": {"this_property": ["r²SCAN relaxation in a fixed cell, 8 runs (12 atoms, 540 k-points): from 12 s (3 steps) to 56 s (5 steps) on 16 vCPUs, summing to 3.1 min.", "r²SCAN DFPT Γ-point phonons with their ground state, 3 runs (12 atoms, 540 k-points): 13 to 15 min each on 16 vCPUs (AMD EPYC), summing to 41 min.", "Together these used 12 vCPU-hours."]}}